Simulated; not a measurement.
{"fragment": "SiN(C(CH3)(NCH3))(CH3)", "formula": "SiC4H9N2", "face": "Ru(10-11)", "about": "Part of a network of reactions for the thermal atomic layer deposition of Ru on itself. The slab was cut from the crystal at rev-vdW-DF2's lattice (a = 2.711, c = 4.276 Å), and is 6.5 Å thick, with its lowest 50% of atoms held. In rev-vdW-DF2 its surface energy is 10% above that of the lowest face that was tried, (0001). In rev-vdW-DF2's tests of this slab with Cl, CO and an adatom, a finer k-mesh than the energies' moved an energy of adsorption by up to 0.02 eV (1.0%), a wider cell (where the site was the same) by 0.008 eV (0.4%), and more held layers by 0.09 eV (4.8%), where the percentages are of those energies' mean size.", "method": "Plane-wave PAW DFT. rev-vdW-DF2 made the structures and vibrations, from starts that learned potentials proposed, and r²SCAN+rVV10, optB88-vdW and RPBE are single points on those structures. optB88-vdW is close kin to rev-vdW-DF2, so their agreement shows little, and RPBE has no dispersion, so it binds large fragments too weakly. A star marks what is adsorbed. Each fragment is alone in its cell on a clean face, where a film that grows is crowded and rough. Energies are electronic, with no zero-point energy unless they say so. The slab is Ru56, with its lowest 28 atoms held, in a cell of 0.93 nm² by 25 Å, with a dipole correction. Its k-mesh is 2×2 shifted for structures and 3×3 for energies, which are extrapolated from a Gaussian smearing of 0.2 eV. Each energy had a search for lower electronic states. rev-vdW-DF2's also tested for a magnet, and the other methods have spin only where it found one. Free molecules and solids were relaxed in rev-vdW-DF2 too, in cells and meshes of their own, and each method has one cutoff for them and the slab. Atoms count as bonded within 1.22 times the sum of their covalent radii plus 0.1 Å, and hollows of different stacking aren't told apart. Wavenumbers are with the slab held still, so by the reduced mass the stretch of a bond to one of its atoms is too low, by up to about half where that atom is much the lighter.", "search": "The learned potential PET-MAD relaxed 112 starts, which were made by docking it at random sites. It then tried 96 changes to the lowest. Another learned potential relaxed 144 more starts. DFT relaxed 4 of the proposed structures.", "known_errors": ["Against 9 binding energies of H, O and small molecules on Ru, Rh and Ir, derived from measurements, the mean absolute error was 0.33 eV (29% of the mean size) in rev-vdW-DF2, 0.49 (43%) in r²SCAN+rVV10, 0.33 (29%) in optB88-vdW and 0.29 (25%) in RPBE. In rev-vdW-DF2, all of them were too strong. RPBE's error is mostly that of NH₃ and two alkanes, which it binds too weakly or not at all. In rev-vdW-DF2, 7 differences between them of over 0.2 eV (0.61 on average) were 25% off, and 100% had the right sign. So rev-vdW-DF2 missed our pass mark (0.2 eV and 25%, with differences under 50% off and 85% right in sign). Trends between faces are barely tested. No measured case had a halogen, a precursor or a large ligand, or was on Mo or a compound.", "A random 75 early fragments were searched again, about three times as hard and from another seed. In rev-vdW-DF2 that found a state over 0.1 eV lower (3% of a mean formation energy) in 6 of them, by at most 0.8 eV. The larger ones among them had had about 50 to 65 starts on PET-MAD, where later ones have 112."], "first_starts_that_became_something_else_on_PET-MAD": {"cyclo[C(CH3)(NCH3)N(CH3)Si]*": 10, "[CH3][N]1[Si]2[N]([CH3])[C]12[CH3]*": 4, "Me-amd* + Si*": 1}, "formation_energy_eV": {"reaction": "4 CH4(g) + 2 NH3(g) + SiH4(g) → SiN(C(CH3)(NCH3))(CH3)* + 8.5 H2(g)", "rev-vdW-DF2": 0.3, "r²SCAN+rVV10": 0.53, "optB88-vdW": 0.46, "RPBE": 3.24, "range": "2.94 eV, 260% of their mean size (0.23 eV without RPBE)", "signs": "agree"}, "in_rev-vdW-DF2": {"bonded": "N to 2 Ru; C to 1 Ru; N to 1 Ru; Si to 4 Ru", "bonds_to_the_slab_Å": {"N5–Ru(s)": [2.12, 2.13], "C6–Ru(s)": [2.12], "N11–Ru(s)": [2.19], "Si16–Ru(s)": [2.4, 2.41, 2.42, 2.42]}, "own_bonds_Å": {"C1–N5": 1.47, "N5–C6": 1.41, "C6–C7": 1.51, "C6–N11": 1.46, "N11–C12": 1.48, "N11–Si16": 1.85}, "bader_charge_e": -0.05, "bader_charges_e": {"C1": 0.31, "N5": -1.01, "C6": 0.54, "C7": 0.02, "N11": -1.28, "C12": 0.29, "Si16": 0.9}, "work_function_eV": {"clean": 5.2, "with_it": 3.97}, "d_band_centre_of_the_bonded_atoms_when_clean_eV": -1.38, "largest_move_of_a_slab_atom_Å": 0.17, "wavenumbers_cm-1": "122 132 135 155 170 212 228 236 245 260 285 294 322 349 382 439 518 571 654 758 893 997 1018 1037 1069 1082 1095 1133 1167 1234 1347 1375 1386 1398 1408 1419 1422 1431 1435 2888 2901 2910 2954 2977 2979 2994 3011 3031", "poses_and_their_eV_above_it_on_the_structures_mesh": [["N to 2 Ru; C to 1 Ru; N to 1 Ru; Si to 4 Ru", 0.0], ["N to 1 Ru; Si to 4 Ru", 0.13], ["N to 2 Ru; C to 1 Ru; N to 1 Ru; Si to 4 Ru", 0.27]], "structure_Å": "C1 0.00 0.00 2.60; H2 -0.34 0.45 3.55; H3 0.49 -0.97 2.81; H4 0.75 0.67 2.14; N5 -1.15 -0.14 1.69; C6 -2.17 -1.04 2.04; C7 -1.98 -2.00 3.20; H8 -2.77 -2.76 3.16; H9 -1.02 -2.51 3.14; H10 -2.05 -1.47 4.17; N11 -3.51 -0.48 1.92; C12 -3.79 0.63 2.86; H13 -3.72 0.27 3.90; H14 -4.80 1.01 2.67; H15 -3.07 1.45 2.70; Si16 -4.86 -1.58 1.30; Ru(s) -1.41 1.22 0.08; Ru(s) -1.38 -1.58 0.15; Ru(s) -3.64 -0.16 -0.24; Ru(s) -3.65 -2.96 -0.26; Ru(s) -6.37 -0.17 0.03; Ru(s) -6.36 -2.98 0.06"}, "doubts": ["Some of these results are doubtful; see the notes after them."], "notes_on_the_results": {"doubts": ["In DFT 1 of its 4 starts didn't stay whole, and the lowest of those became cyclo[C(CH3)(NCH3)N(CH3)Si]*, so this minimum may be a high and short-lived one, whose energy is no guide to how strongly the face binds it."]}, "run_times": ["a search for a fragment's poses with the learned potential PET-MAD (72 atoms): 627 s on 16 vCPUs (Intel Xeon).", "relaxations with a learned potential, and not DFT (72 atoms): 28 s on one shared H100.", "rev-vdW-DF2 relaxation of a slab, 5 runs (56 to 72 atoms): 27 to 223 s each on 16 vCPUs (AMD EPYC, Intel Xeon).", "rev-vdW-DF2 single point on a slab, with a search for lower electronic states, 3 runs (56 to 72 atoms): 19 to 743 s each on 16 vCPUs (AMD EPYC, Intel Xeon).", "r²SCAN+rVV10 single point on a slab, with a search for lower electronic states, 2 runs (56 to 72 atoms): 107 to 242 s each on 16 vCPUs (AMD EPYC, Intel Xeon).", "optB88-vdW single point on a slab, with a search for lower electronic states, 2 runs (56 to 72 atoms): 68 to 88 s each on 16 vCPUs (AMD EPYC, Intel Xeon).", "RPBE single point on a slab, with a search for lower electronic states, 2 runs (56 to 72 atoms): 29 to 44 s each on 16 vCPUs (AMD EPYC).", "rev-vdW-DF2 force constants of an adsorbate by finite differences in the DFT code, 3 runs (72 atoms): 522 to 759 s each on 16 vCPUs (AMD EPYC, Intel Xeon)."]}